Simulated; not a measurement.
{"formula": "GaAlF4", "space_group": "C2/m", "property": "band gap under pressure", "method": {"name": "r²SCAN+rVV10, from cells of slightly less and more volume with the shape and atoms relaxed, at 0 K", "program": "dft", "known_error": "In our tests of r²SCAN on nine mostly stiff crystals without moments, the gap's dE/d ln V was on average 1.0 eV from the measured one and its dE/dP 7 meV per GPa, though a soft crystal's error per GPa can be many times that."}, "notes": ["Its molecules, chains or layers are only weakly bound to one another, so the modulus, and any slope per GPa, is rough.", "The remaining notes are on the crystal's structure and ground state.", "The gap of a halide in r²SCAN+rVV10 is typically 25 to 35% too narrow, by our tests."], "caution": "Some of these results are doubtful; see the notes after them.", "structure": {"cell": {"a": 7.101, "b": 6.999, "c": 6.988, "beta": 115.87}, "sites": [["Ga", "4i", 0.2404, 0, 0.4446], ["Al", "4e", 0.25, 0.25, 0], ["F", "4g", 0, 0.2977, 0], ["F", "4i", 0.1719, 0, 0.9305], ["F", "8j", 0.1432, 0.3085, 0.725]], "relaxed_in": "r²SCAN+rVV10", "starting_structure": "a calculated one from the Alexandria database"}, "values": {"gap_slope_with_pressure_meV_per_GPa": -22.8, "gap_slope_with_log_volume_eV": 0.56, "least_direct_gap_slope_with_log_volume_eV": null, "hydrostatic_bulk_modulus_GPa": 24.3}, "ground_state": {"method": "r²SCAN+rVV10", "program": "dft", "energy_above_hull_meV_per_atom": 136, "band_gap_eV": 3.91, "magnetic_order": "none"}, "notes_on_the_results": {"notes": ["With 2% less and more volume (steps of 0.02 in ln V), and the shape and atoms relaxed, the pressure changes by +0.57 and −0.40 GPa, which is a bulk modulus of 24.3 GPa. Each 1% of volume changes a by 0.13%, b by 0.12% and c by 0.44%, and the angles too.", "The r²SCAN+rVV10 gap changes by −11 meV when squeezed and by +11 meV when stretched, so dE/d ln V is 0.56 eV and dE/dP is −22.8 meV per GPa.", "The least direct gap changes by −6 meV when squeezed and by +17 meV when stretched. Those make no single slope. The squeezed side alone gives a dE/d ln V of 0.30 eV and the stretched side 0.86, and neither counts as a result.", "A small strain leads to a lower energy, so the structure may be unstable, and these results are for it with its symmetry kept.", "A slope of under 1 eV in the volume is within the method's error, so even its sign is unsure.", "The remaining notes are on the crystal's structure and ground state.", "Another structure of this formula, one built by analogy with a form of TlAlF₄, in space group C2/c, lies 11 meV per atom below the crystal."]}, "run_times": {"this_property": ["r²SCAN+rVV10 relaxation in a fixed cell, 9 runs (12 atoms, 256 k-points): from 8 s (3 steps) to 15 s (5 steps) on 16 vCPUs (AMD EPYC), summing to 1.8 min.", "r²SCAN+rVV10 single point with band energies, 3 runs (12 atoms, 75 k-points): from 6 s (bands at 47 k-points) to 6 s (bands at 42 k-points) on 4 vCPUs (AMD EPYC), summing to 18 s.", "Together these used 30 vCPU-minutes."]}}